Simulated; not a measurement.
{"formula": "Y6Au5", "space_group": "Immm", "property": "electric field gradients and quadrupole couplings", "method": {"name": "r²SCAN", "program": "dft", "known_error": "In our tests on 74 crystals, 83 quadrupole couplings of various elements lay typically 10% from the measured ones, and within 25% four times in five, though small ones can be far off."}, "notes": ["Spin–orbit coupling is left out, which can move the gradients at and beside Au. In our tests it moved some heavy elements' by next to nothing, and Bi's in Bi₂Se₃ by over half."], "caution": "Some of these results are doubtful; see the notes after them.", "structure": {"cell": {"a": 5.026, "b": 7.163, "c": 15.102}, "sites": [["Y", "4g", 0, 0.249, 0], ["Y", "8l", 0, 0.2503, 0.3349], ["Au", "2b", 0, 0.5, 0.5], ["Au", "4i", 0, 0, 0.1723], ["Au", "4j", 0.5, 0, 0.3395]], "relaxed_in": "r²SCAN", "starting_structure": "a calculated one from the Alexandria database"}, "values": {"sites": null}, "ground_state": {"method": "r²SCAN", "program": "dft", "energy_above_hull_meV_per_atom": 80, "magnetic_order": "none"}, "notes_on_the_results": {"notes": ["The gradients are for atoms at rest. Vzz is the tensor's principal value of largest size, in 10²¹ V/m², and η its asymmetry. C_Q is the size of eQVzz/h, for ¹⁹⁷Au, which has spin 3/2 and Q = +547 mb (Stone, IAEA, INDC(NDS)-0833, 2021). A site's number counts its element's sites in the structure's order. None is given as a value, since a gradient at Au didn't settle.", "At Au1, Vzz = −22.6 along b and η = 0.41, so ¹⁹⁷Au has C_Q = 298 MHz and its NQR line at 153 MHz.", "The gradient at Au2 didn't settle, since its Vzz of about −0.96 changes by 0.35 on a coarser mesh of k-points.", "At Au3, Vzz = +6.55 along b and η = 0.07, so ¹⁹⁷Au has C_Q = 86.7 MHz and its NQR line at 43.4 MHz.", "By Löwdin's projections, Au1's d orbitals hold 9.57 electrons, and dxy + dx²−y² − (dxz + dyz)/2 − dz² is +0.03, with z along the axis of Vzz; Au3's d orbitals hold 9.57 electrons, and dxy + dx²−y² − (dxz + dyz)/2 − dz² is −0.01, with z along the axis of Vzz. These counts move charge from anions to cations, so they compare only between sites with like neighbours, and to about 0.03 electron. A positive imbalance makes Vzz more positive, but uneven p orbitals, which aren't counted, often outweigh it.", "Vzz at other sites: Y1 +4.27 (with η = 0.87, so of unsure sign), Y2 +4.71.", "At another element's site that isn't called unsure, a coarser mesh of k-points may change the gradient by up to a quarter, or by 0.04 × 10²¹ V/m² where it is small."]}, "run_times": {"this_property": ["r²SCAN single point with electric field gradients (11 atoms, 648 k-points, 800 eV cutoff): 30 s on 16 vCPUs (AMD EPYC).", "r²SCAN single point with electric field gradients (11 atoms, 320 k-points, 800 eV cutoff): 2.2 min on 4 vCPUs (Intel Xeon).", "r²SCAN single point (11 atoms, 320 k-points): 73 s on 4 vCPUs (Intel Xeon).", "Together these used 22 vCPU-minutes."]}}